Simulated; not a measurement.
{"material": "amorphous SiO₂/largely crystalline HfO₂ with an oxide layer of Ce, at 3.6×10¹⁴ cations/cm²", "family": "thinner and thicker dipole layers between amorphous silica and largely crystalline hafnia", "design": {"dopant": "Ce", "codopant": null, "share": 50, "cations": 4}, "added_cations_1e14_per_cm2": {"Ce": 3.63}, "method": "Learned potentials made this structure. NEP89 quenched the two films, and PET-MAD relaxed them, and then, with every mass set to 25 u, melted the middle of the stack at 5000 K, held it at 3200 K for 4.5 ps, cooled it to 1400 K in 9 ps and then to 100 K, and relaxed it. r²SCAN at 500 eV (PAW, Γ point, dipole correction) then relaxed it for up to 12 steps, towards 0.12 eV/Å. Atoms tagged 0 stayed where the potentials put them, and those tagged 2 moved as one body. The undoped stacks' and crystalline oxides' values were calculated beforehand in the DFT code, with the same PAW files. A threshold shift is the vacuum step of a blank, which is the same stack with a layer of HfO₂, less this stack's. The blank's layer has as many cations as this one. What HSE06 adds to the blank is taken from a blank with eight. No cell was tested for whether bonds still join the silica to the hafnia.", "check_against_measurements": "At this dose the method failed its check. With La, Al and Y, mean shifts from the blank were 0.165 V off, where predicting no shift gives 0.166, though the three came out in the measured order. From the stack with no layer, which wasn't the check's zero, they were 0.05 V off. The measured values were interpolated or scaled from other doses, and the other elements and quantities are unchecked at this one. No measured shift was compared for Ce.", "limits": "There is no silicon channel, gate metal or fixed charge, and the layer was put at the interface by hand. The potentials have no explicit long-range electrostatics. PET-MAD's energies favour large dipoles more than r²SCAN's do, so it probably exaggerates differences between layers. The slab's free faces can set its gap. The melt's height is fixed by an assumed volume for each oxide, which the added thickness mostly repeats.", "note": "This is one small glass. Its step scatters from glass to glass by 0.6 to 1.2 V, depending on the layer, so only the mean of many is a prediction. A state's shares are as the DFT code divides it among the atoms, and another division would give other shares.", "zero_of_the_shifts": "The blank only adds HfO₂ to HfO₂, which should shift nothing, yet its vacuum step lies 0.21 ± 0.05 V from that of the stack with no layer, for an unknown cause. So the zero of these shifts is unsure by about that much, and those from the blank were mostly more negative than the measured ones.", "threshold_shift_of_all_cells_V": {"mean": -0.343, "standard_error": 0.061, "cells": 125, "mean_from_the_stack_with_no_layer": -0.133}, "r2SCAN": {"vacuum_step_hafnia_less_silica_eV": -1.785, "slab_gap_eV": 1.222, "highest_filled_state_shares": {"Si": 0.0, "O": 0.83, "Hf": 0.04, "Ce": 0.13}, "lowest_empty_state_shares": {"Si": 0.0, "O": 0.04, "Hf": 0.0, "Ce": 0.96}, "threshold_shift_V": -0.173, "largest_force_left_eV_per_angstrom": 0.087, "dopants": {"Ce": {"effective_coordination_number": 5.76, "oxygen_bond_angstrom": 2.273, "share_of_its_oxygens_on_Si": 0.27, "share_of_its_oxygens_on_Hf": 0.82}}, "Si_O_Si_bridges": 43, "oxygens_on_one_Si": 10, "O_O_bonds": 0}, "structure_from_the_learned_potentials": {"cell_angstrom": [10.5, 10.5, 28.0], "elements": "Si Si Si O Si O Si O O O O Si Si Si Si O O Si O Si Si O O Si O Si O O Si O O Si O Si O Si Si O Si Si Si O O O O O O O O Si O O O O Si O O O O O O O O O O O O O O O O O O Hf Hf O O O O O O O O O Hf O O O O O O O O Hf O O O Hf O Hf O O Hf O Hf Hf Hf O O O Hf O O Hf Hf O O Hf O O Hf Hf O O O Hf Hf O O Hf Hf O Hf O O O O Hf Hf O O Hf O O O O O O Ce Ce O O O O Ce Ce", "tags": "101111000111011101011101101001101000010001110000010101001001000001010111211112112111222122212111221211221122222222112222112121111211212112121221111111111111", "positions_angstrom": [[2.936, 7.299, 11.222], [4.583, 10.281, 6.19], [5.576, 6.117, 11.133], [0.982, 0.235, 11.278], [8.498, 6.466, 11.941], [8.357, 3.931, 10.129], [7.96, 3.932, 8.576], [3.571, 0.845, 5.432], [2.392, 4.998, 7.694], [2.361, 2.378, 12.755], [5.849, 6.879, 9.728], [8.266, 6.438, 15.542], [2.43, 1.911, 5.949], [3.79, 1.543, 12.852], [4.438, 3.225, 10.462], [3.038, 0.796, 9.942], [4.439, 0.126, 7.793], [1.717, 3.51, 11.745], [9.932, 1.533, 7.449], [9.219, 3.65, 11.46], [9.949, 10.319, 10.892], [4.353, 6.846, 11.914], [4.771, 2.489, 8.971], [2.52, 10.283, 11.08], [5.3, 4.557, 10.739], [3.667, 1.329, 8.595], [3.025, 6.38, 9.864], [2.744, 3.464, 5.521], [8.448, 7.494, 6.747], [10.233, 8.887, 10.192], [8.105, 8.072, 15.555], [3.612, 7.319, 6.477], [1.719, 7.252, 12.267], [7.721, 10.218, 6.009], [0.664, 5.128, 5.829], [2.115, 6.365, 8.526], [6.062, 6.389, 8.216], [9.175, 10.271, 12.313], [2.249, 4.91, 6.07], [8.604, 1.15, 8.302], [9.87, 1.815, 5.845], [2.837, 3.613, 10.561], [4.618, 5.09, 14.775], [9.362, 5.087, 12.262], [9.361, 3.34, 5.508], [0.924, 1.578, 5.38], [7.606, 2.42, 8.118], [9.434, 7.773, 8.025], [8.337, 8.736, 5.707], [9.93, 7.481, 9.493], [4.711, 6.505, 7.356], [4.267, 1.826, 14.353], [7.852, 10.403, 7.621], [8.782, 6.788, 10.38], [9.651, 4.77, 6.251], [9.295, 4.494, 7.824], [0.659, 6.471, 9.241], [6.132, 10.405, 5.664], [3.072, 6.178, 5.421], [8.366, 2.646, 12.345], [4.128, 8.732, 5.891], [7.008, 7.414, 7.441], [8.808, 6.131, 5.917], [6.715, 4.896, 8.205], [2.352, 7.602, 7.487], [6.907, 6.246, 12.047], [8.712, 0.802, 5.266], [2.878, 8.802, 10.6], [2.51, 1.845, 7.576], [9.128, 0.766, 9.81], [5.023, 6.684, 17.06], [0.248, 3.168, 11.154], [8.618, 1.586, 22.661], [3.595, 6.729, 18.518], [0.454, 1.582, 16.618], [6.88, 0.259, 17.66], [2.443, 8.271, 17.817], [8.588, 3.336, 20.707], [2.225, 5.31, 17.991], [9.645, 3.378, 16.912], [0.933, 8.572, 22.735], [4.62, 8.579, 19.073], [6.747, 3.496, 17.815], [1.482, 2.795, 18.046], [4.742, 5.074, 21.191], [8.622, 8.578, 22.671], [8.585, 10.325, 20.715], [1.0, 10.458, 15.427], [5.862, 3.327, 20.895], [3.372, 1.578, 22.673], [8.591, 6.836, 20.705], [9.4, 1.567, 18.963], [0.618, 6.83, 20.905], [3.248, 3.419, 18.536], [4.433, 10.115, 16.775], [7.829, 6.003, 17.138], [3.374, 8.569, 22.661], [7.332, 6.827, 22.287], [0.476, 8.117, 14.895], [9.998, 5.082, 21.192], [4.77, 2.224, 11.723], [6.946, 0.496, 14.779], [7.326, 3.332, 22.287], [3.339, 6.808, 20.713], [8.977, 6.941, 18.587], [8.557, 10.216, 18.596], [9.998, 8.577, 21.204], [3.332, 10.331, 20.716], [3.333, 3.318, 20.707], [3.372, 5.065, 22.667], [9.999, 1.58, 21.199], [0.931, 1.58, 22.729], [0.929, 5.08, 22.725], [7.33, 10.329, 22.295], [0.549, 6.421, 13.682], [7.004, 5.774, 14.832], [0.61, 3.33, 20.908], [2.083, 10.325, 22.304], [6.183, 8.575, 22.719], [0.611, 10.327, 20.921], [8.541, 3.378, 18.531], [5.968, 4.877, 16.304], [6.177, 5.078, 22.716], [9.556, 1.507, 14.975], [8.619, 5.086, 22.658], [0.579, 4.918, 16.769], [7.905, 2.088, 14.174], [1.332, 3.155, 15.596], [9.576, 10.081, 16.905], [2.082, 6.821, 22.298], [3.343, 10.177, 18.502], [10.499, 6.922, 17.295], [4.741, 1.579, 21.197], [9.654, 5.044, 19.055], [6.179, 1.584, 22.72], [1.533, 0.157, 17.862], [1.602, 4.732, 12.793], [4.75, 8.573, 21.194], [0.803, 8.883, 16.841], [5.857, 10.328, 20.91], [4.204, 1.548, 18.886], [2.082, 3.326, 22.296], [5.864, 6.824, 20.896], [4.53, 5.01, 19.141], [7.49, 8.378, 18.528], [9.967, 8.686, 19.105], [3.404, 0.037, 12.429], [4.244, 3.434, 16.74], [5.559, 1.542, 16.374], [6.103, 8.618, 16.94], [9.249, 7.427, 12.997], [9.65, 5.659, 15.171], [1.698, 5.728, 15.264], [6.7, 3.152, 15.296], [9.515, 9.687, 14.373], [3.019, 3.99, 14.652]]}, "structure_after_r2SCAN": {"cell_angstrom": [10.5, 10.5, 28.0], "elements": "Si Si Si O Si O Si O O O O Si Si Si Si O O Si O Si Si O O Si O Si O O Si O O Si O Si O Si Si O Si Si Si O O O O O O O O Si O O O O Si O O O O O O O O O O O O O O O O O O Hf Hf O O O O O O O O O Hf O O O O O O O O Hf O O O Hf O Hf O O Hf O Hf Hf Hf O O O Hf O O Hf Hf O O Hf O O Hf Hf O O O Hf Hf O O Hf Hf O Hf O O O O Hf Hf O O Hf O O O O O O Ce Ce O O O O Ce Ce", "tags": "101111000111011101011101101001101000010001110000010101001001000001010111211112112111222122212111221211221122222222112222112121111211212112121221111111111111", "positions_angstrom": [[2.937, 7.2, 11.188], [4.583, 10.281, 6.19], [5.614, 6.092, 11.144], [0.919, 0.135, 11.299], [8.549, 6.388, 11.903], [8.346, 3.906, 10.131], [7.96, 3.932, 8.576], [3.571, 0.845, 5.432], [2.392, 4.998, 7.694], [2.391, 2.14, 12.597], [5.868, 6.852, 9.738], [8.357, 6.008, 15.46], [2.43, 1.911, 5.949], [3.826, 1.31, 12.695], [4.493, 3.19, 10.46], [2.959, 0.722, 9.881], [4.439, 0.126, 7.793], [1.756, 3.324, 11.64], [9.932, 1.533, 7.449], [9.293, 3.59, 11.388], [9.847, 10.327, 10.935], [4.389, 6.863, 11.883], [4.771, 2.489, 8.971], [2.437, 10.161, 10.975], [5.333, 4.516, 10.805], [3.667, 1.329, 8.595], [3.058, 6.274, 9.843], [2.744, 3.464, 5.521], [8.448, 7.494, 6.747], [10.053, 8.87, 10.269], [8.234, 7.64, 15.558], [3.612, 7.319, 6.477], [1.761, 7.054, 12.266], [7.721, 10.218, 6.009], [0.664, 5.128, 5.829], [2.115, 6.365, 8.526], [6.062, 6.389, 8.216], [9.048, 10.353, 12.36], [2.249, 4.91, 6.07], [8.604, 1.15, 8.302], [9.87, 1.815, 5.845], [2.892, 3.538, 10.511], [4.729, 4.635, 14.576], [9.476, 5.031, 12.184], [9.361, 3.34, 5.508], [0.924, 1.578, 5.38], [7.606, 2.42, 8.118], [9.434, 7.773, 8.025], [8.337, 8.736, 5.707], [9.9, 7.478, 9.498], [4.711, 6.505, 7.356], [4.288, 1.474, 14.21], [7.852, 10.403, 7.621], [8.775, 6.695, 10.337], [9.651, 4.77, 6.251], [9.295, 4.494, 7.824], [0.684, 6.532, 9.278], [6.132, 10.405, 5.664], [3.072, 6.178, 5.421], [8.514, 2.609, 12.341], [4.128, 8.732, 5.891], [7.008, 7.414, 7.441], [8.808, 6.131, 5.917], [6.715, 4.896, 8.205], [2.352, 7.602, 7.487], [6.956, 6.21, 12.051], [8.712, 0.802, 5.266], [2.694, 8.663, 10.49], [2.51, 1.845, 7.576], [9.097, 0.788, 9.825], [5.133, 6.208, 16.901], [0.292, 3.076, 10.999], [8.705, 1.096, 22.51], [3.72, 6.246, 18.362], [0.491, 1.168, 16.572], [6.954, -0.28, 17.46], [2.524, 7.801, 17.76], [8.675, 2.847, 20.556], [2.353, 4.827, 17.829], [9.716, 2.948, 16.806], [1.02, 8.082, 22.584], [4.735, 8.097, 18.915], [6.834, 2.941, 17.567], [1.575, 2.339, 17.944], [4.829, 4.584, 21.04], [8.708, 8.088, 22.52], [8.672, 9.836, 20.564], [1.05, 10.088, 15.306], [5.949, 2.838, 20.744], [3.459, 1.089, 22.522], [8.678, 6.346, 20.554], [9.47, 1.09, 18.775], [0.705, 6.341, 20.755], [3.369, 2.94, 18.384], [4.518, 9.636, 16.632], [7.926, 5.478, 17.016], [3.461, 8.079, 22.51], [7.419, 6.338, 22.136], [0.596, 7.715, 14.908], [10.085, 4.592, 21.041], [4.815, 2.093, 11.646], [6.88, 0.002, 14.652], [7.414, 2.842, 22.136], [3.426, 6.318, 20.562], [9.033, 6.453, 18.456], [8.597, 9.731, 18.45], [10.085, 8.087, 21.053], [3.42, 9.841, 20.565], [3.42, 2.829, 20.556], [3.459, 4.575, 22.516], [10.086, 1.09, 21.048], [1.018, 1.09, 22.578], [1.016, 4.59, 22.574], [7.416, 9.84, 22.144], [0.625, 6.084, 13.623], [7.094, 5.422, 14.695], [0.697, 2.84, 20.758], [2.17, 9.836, 22.154], [6.27, 8.085, 22.568], [0.698, 9.837, 20.77], [8.591, 2.904, 18.381], [6.07, 4.375, 16.067], [6.264, 4.589, 22.566], [9.502, 1.075, 14.928], [8.706, 4.596, 22.507], [0.666, 4.466, 16.668], [7.968, 1.513, 13.868], [1.363, 2.723, 15.506], [9.667, 9.646, 16.8], [2.168, 6.332, 22.147], [3.452, 9.706, 18.366], [10.584, 6.449, 17.214], [4.828, 1.089, 21.046], [9.725, 4.564, 18.924], [6.266, 1.095, 22.569], [1.633, -0.3, 17.75], [1.652, 4.481, 12.742], [4.837, 8.084, 21.044], [0.868, 8.413, 16.841], [5.944, 9.839, 20.76], [4.302, 1.068, 18.751], [2.169, 2.836, 22.145], [5.951, 6.334, 20.745], [4.641, 4.529, 18.996], [7.549, 7.887, 18.392], [10.047, 8.215, 18.942], [3.434, -0.182, 12.259], [4.34, 2.978, 16.579], [5.655, 1.083, 16.125], [6.192, 8.16, 16.749], [9.339, 7.321, 12.96], [9.728, 5.259, 15.044], [1.766, 5.332, 15.182], [6.818, 2.66, 15.003], [9.711, 9.316, 14.338], [3.061, 3.597, 14.559]]}, "run_times": ["melt and quench of 2 cells with the learned potential PET-MAD, 64 runs (156 atoms): 2,606 to 5,207 s each on 4 vCPUs (AMD EPYC, Intel Xeon).", "r²SCAN relaxation, 128 runs (156 atoms): 310 to 4,120 s each on 16 vCPUs (AMD EPYC, Intel Xeon).", "HSE06 single point, 4 runs (156 atoms): 414 to 1,351 s each on 16 vCPUs (AMD EPYC)."]}